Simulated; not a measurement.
{"formula": "Li8CeS6", "space_group": "R-3", "property": "spin–orbit splittings at the band edges", "method": {"name": "r²SCAN with spin–orbit coupling", "program": "dft", "known_error": "In our tests on 11 semiconductors with no atom heavier than tellurium, r²SCAN's split-off energies were typically 5% under the measured ones (in Carrier and Wei, arXiv:cond-mat/0403409), while its gaps are usually too narrow, and its spin splittings have had only one test against measurement (Sakano et al., arXiv:1205.3005)."}, "notes": ["The bands, and so the gap, were made self-consistent with spin–orbit coupling, with no atom moved.", "The crystal has an inversion, which with time reversal keeps every level twofold, so no band's spins are split.", "Coordinates of k are in the reciprocal axes of the conventional cell.", "The remaining notes are on the crystal's structure and ground state.", "r²SCAN leaves the 4f electron of trivalent Ce at the Fermi level, which can make an insulator a metal. A partly filled 4f shell has several states in r²SCAN, and a calculation can end in one that is up to 0.1 eV per atom above the lowest.", "The gap in r²SCAN is typically 20 to 30% too narrow, by our tests."], "caution": "The crystal's structure or ground state is in some doubt; see the notes after the results.", "values": {"r²SCAN_gap_without_the_coupling_eV": 1.52, "r²SCAN_gap_with_the_coupling_eV": 1.43, "valence_top_at": "Γ", "conduction_bottom_at": "zone-boundary point k = (0, 0, 1.5)", "valence_spin_splitting_meV": 0, "valence_spin_splitting_coefficient_α_eV_Å": 0, "conduction_spin_splitting_meV": 0, "conduction_spin_splitting_coefficient_α_eV_Å": 0}, "structure": {"cell": {"a": 6.846, "c": 19.334}, "sites": [["Li", "6c", 0, 0, 0.3376], ["Li", "18f", 0.0079, 0.351, 0.8769], ["Ce", "3a", 0, 0, 0], ["S", "18f", 0.0052, 0.3268, 0.0817]], "relaxed_in": "r²SCAN", "starting_structure": "a calculated one from the Alexandria database"}, "ground_state": {"method": "r²SCAN", "program": "dft", "energy_above_hull_meV_per_atom": 9, "magnetic_order": "none"}, "notes_on_the_results": {"notes": ["Without the coupling, neither edge is a threefold level that lies clear of the other bands, so no split-off energy is given.", "The remaining notes are on the crystal's structure and ground state.", "Its Ce comes out tetravalent, with no moment, which is doubtful in a compound without N, O, F or Cl: in our tests Ce was trivalent in all 30 such compounds that had a gap and a measured structure, though most of their formulas ask for that. So the real crystal, if it exists, may have moments on Ce, and then a narrower gap or none, whatever the method's usual error."]}, "run_times": {"this_property": ["r²SCAN+SOC single point with band energies (15 atoms, 50 k-points, with a search for the band edges over many further k-points): 10 s on 16 vCPUs (AMD EPYC)."]}}